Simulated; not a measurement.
{"formula": "Zr2Nb4C3As3", "space_group": "C2/c", "property": "relaxed structure and formation energy", "method": {"name": "r²SCAN", "program": "dft", "known_error": "On compounds other than oxides and halides in our tests, it missed measured formation enthalpies by 0.06 eV per atom and volumes by 1.6% on average. Its competing phases and elements may have used any of our builds. Put on one zero, their energies agreed within 0.13 meV per atom in nine of ten, but about one magnetic run in fifty ended in another state."}, "notes": ["A learned potential took the relaxation's first steps, and DFT finished it. No distortion of lower symmetry was looked for, except any that an order of spins or orbitals brings, so the crystal may be unstable against one.", "The hull is built from a list of measured and predicted phases of these elements, in the same method. Most of those were relaxed by a learned potential and then loosely by DFT, which in a few left the potential's cell as it was.", "In our tests the cohesive energies of 22 transition metals missed by 0.4 eV per atom on average, and a compound carries its elements' errors in proportion.", "The states at the Fermi level are averaged over about 0.1 eV.", "A label such as Nb1 counts that element's sites, in the structure's order.", "The formation energy is relative to ω-Zr (lower in r²SCAN than its usual form), bcc Nb, graphite and black As (not its usual form).", "Our list of phases has no other structure of this formula, so none was compared."], "structure": {"cell": {"a": 10.135, "b": 5.857, "c": 12.575, "beta": 105.57}, "sites": [["Zr", "8f", 0.0484, 0.0824, 0.8976], ["Nb", "8f", 0.1144, 0.4153, 0.093], ["Nb", "8f", 0.2196, 0.4175, 0.407], ["C", "4c", 0.25, 0.25, 0], ["C", "8f", 0.0842, 0.2525, 0.4999], ["As", "4e", 0, 0.5712, 0.25], ["As", "8f", 0.173, 0.0901, 0.2501]], "relaxed_in": "r²SCAN", "before_relaxation": {"source": "a calculated one from the Open Quantum Materials Database", "space_group": "C2/c", "cell": {"a": 10.135, "b": 5.856, "c": 12.705, "beta": 105.42}, "sites": [["Zr", "8f", 0.0486, 0.0827, 0.8981], ["Nb", "8f", 0.1143, 0.4146, 0.0928], ["Nb", "8f", 0.22, 0.4174, 0.4072], ["C", "4c", 0.25, 0.25, 0], ["C", "8f", 0.0842, 0.253, 0.5], ["As", "4e", 0, 0.5704, 0.25], ["As", "8f", 0.1731, 0.0892, 0.2501]]}}, "values": {"formation_energy_eV_per_atom": -0.9, "energy_above_hull_meV_per_atom": 9, "cohesive_energy_eV_per_atom": 6.61, "band_gap_eV": 0.0, "states_at_fermi_level_per_eV_per_atom": 0.25, "unenhanced_sommerfeld_coefficient_mJ_per_K2_per_mol_of_atoms": 0.58, "density_g_per_cm3": 7.53, "volume_Å3_per_atom": 14.98, "magnetic_order": "none", "dimensions_of_bonding": 3, "is_polar": false, "nearest_neighbours_Å": {"Nb–C": 2.25, "Zr–C": 2.32, "Nb–As": 2.69}, "neighbours": {"Zr": "3 C at 2.32 Å, 3 As at 2.70 Å, 8 Nb at 3.06 to 3.39 Å and 2 Zr at 3.14 and 3.58 Å [ZrC₃As₃ octahedron, angles 81 to 95°]", "Nb1 and Nb2": "3 C at 2.25 Å, 3 As at 2.69 to 2.70 Å, 5 Nb (2 at 2.98 to 2.99 and 3 at 3.37 to 3.39 Å) and 4 Zr at 3.06 to 3.39 Å [NbC₃As₃ octahedron, angles 76 to 98°]", "C1 and C2": "4 Nb at 2.25 Å and 2 Zr at 2.32 Å", "As1 and As2": "4 Nb at 2.69 to 2.70 Å and 2 Zr at 2.70 Å"}, "lowest_mixture_of_other_formulas": [{"formula": "ZrAs", "space_group": "P6_3/mmc", "share_of_atoms": 0.333, "formation_energy_eV_per_atom": -1.332, "structure_is_from": "the Materials Project"}, {"formula": "Nb2CAs", "space_group": "P6_3/mmc", "share_of_atoms": 0.333, "formation_energy_eV_per_atom": -0.753, "structure_is_from": "the Materials Project"}, {"formula": "Nb6C5", "space_group": "C2/m", "share_of_atoms": 0.306, "formation_energy_eV_per_atom": -0.699, "structure_is_from": "the Materials Project"}, {"formula": "C", "share_of_atoms": 0.028}], "energy_above_that_mixture_meV_per_atom": 9}, "notes_on_the_results": {"notes": ["Through its 3 C and 3 As, Zr shares a face with 1 Zr, edges with 1 Zr and 8 Nb, and corners with 1 Zr (Zr–C–Zr 180°) and 8 Nb. Through its 3 C and 3 As, each Nb shares a face with 1 Nb, edges with 4 Zr and 5 Nb, and corners with 4 Zr and 5 Nb (Nb–C/As–Nb 141 to 180°).", "No lower state came from starting with parallel spins."]}, "run_times": {"relaxation_and_ground_state": ["The learned potential PET-MAD, first guess at the structure, which DFT may not use (24 atoms): 16 s on 4 vCPUs (AMD EPYC).", "r²SCAN single point, 5 runs (24 atoms): from 10 s (100 k-points, light settings) to 28 s (100 k-points, spin-polarised, light settings) on 16 vCPUs (Intel Xeon), summing to 99 s.", "r²SCAN relaxation (24 atoms, 120 k-points, 6 steps): 49 s on 16 vCPUs (Intel Xeon).", "r²SCAN single point with band energies (24 atoms, 144 k-points, bands at 202 k-points): 44 s on 16 vCPUs (Intel Xeon).", "Together these used 52 vCPU-minutes."]}}